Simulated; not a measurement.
{"formula": "PbZrO3", "space_group": "Pm-3m", "property": "surface energy and band edges", "of": {"face": "(1 1 0)", "termination": "half a plane of O, with PbZrO at 1.47 Å beneath it as cut"}, "method": {"name": "r²SCAN on a slab", "program": "dft"}, "notes": ["The cut leaves half of one plane on each side, and a face that ends in a whole plane can have very different values.", "The cut breaks 24.5 Pb–O (2.94 Å) and 8.2 Zr–O (2.08 Å) bonds per nm², for the two new faces together.", "The slab is bare and stoichiometric. A learned potential (PET-OMat) chose its cut and starting positions, from which r²SCAN relaxed it, with its middle held.", "The values leave out spin–orbit coupling.", "The remaining notes are on the crystal's structure and ground state.", "The gap in r²SCAN is typically 20 to 30% too narrow, by our tests.", "With spin–orbit coupling a gap in r²SCAN is usually too narrow, so it needn't be nearer the real one than the gap without."], "caution": "Some of these results are doubtful; see the notes after them.", "structure": {"cell": {"a": 4.16}, "sites": [["Pb", "1a", 0, 0, 0], ["Zr", "1b", 0.5, 0.5, 0.5], ["O", "3c", 0, 0.5, 0.5]], "relaxed_in": "r²SCAN", "starting_structure": "a calculated one from the Materials Project", "slab": {"atoms": 35, "thickness_A": 20.6, "surface_cell": {"a": 4.16, "b": 5.88, "gamma": 90.0}}}, "values": {"surface_energy_J_per_m2": null, "ionisation_energy_eV": null, "electron_affinity_eV": null}, "ground_state": {"method": "r²SCAN", "program": "dft", "energy_above_hull_meV_per_atom": 92, "magnetic_order": "none"}, "notes_on_the_results": {"notes": ["More than 3.5 Å below the face, neighbouring atoms move 0.6 Å against each other as the slab relaxes, so it may no longer be a piece of this crystal. So its figures are unreliable, and none is given as a value.", "The remaining notes are on the crystal's structure and ground state.", "Another structure of this formula, a measured one (COD 2003071) in space group Pbam, lies 58 meV per atom below the crystal."], "on_the_method": {"known_error": "None applies, since it gives no value."}}, "run_times": {"this_property": ["The learned potential PET-OMat, first guess at the structure, which DFT may not use (5 atoms): 9 s on 4 vCPUs (Intel Xeon).", "The learned potential PET-OMat, screening and relaxations of candidate slabs, 3 runs (at most 128 atoms): from 1.8 min (1 face) to 4.0 min (7 faces) on 16 vCPUs, summing to 7.7 min.", "r²SCAN relaxation in a fixed cell, 7 runs (cell with vacuum): from 13 s (25 atoms, 12 k-points, 4 steps) to 68 s (90 atoms, 4 k-points, 10 steps) on 16 vCPUs (AMD EPYC), summing to 4.1 min.", "r²SCAN single point, 8 runs: from 6 s (5 atoms, 195 k-points) to 56 s (35 atoms, 20 k-points, cell with vacuum) on 4 vCPUs (AMD EPYC), summing to 3.8 min.", "r²SCAN single point, 4 runs (cell with vacuum): from 24 s (45 atoms, 15 k-points) to 42 s (90 atoms, 9 k-points) on 16 vCPUs (AMD EPYC), summing to 1.9 min.", "r²SCAN single point with band energies, 3 runs (cell with vacuum): from 44 s (45 atoms, 15 k-points, bands at 21 k-points) to 87 s (90 atoms, 9 k-points, bands at 14 k-points) on 16 vCPUs (AMD EPYC), summing to 3.0 min.", "r²SCAN single point with band energies, 2 runs (5 atoms, bands at 1 k-point): 4 s (128 k-points) and 5 s (5×5×5 k-mesh) on 4 vCPUs (AMD EPYC).", "HSE06 single point with band energies (5 atoms, 128 k-points, bands at 1 k-point): 9 s on 16 vCPUs (AMD EPYC).", "Together these used 4.8 vCPU-hours.", "These runs were for 4 cuts of its faces together."]}}